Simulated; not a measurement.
{"formula": "HfP2Se6", "space_group": "R3", "property": "dielectric response", "method": {"name": "r²SCAN perturbation theory for the field, and r²SCAN+rVV10 finite displacements for the vibrations, at 0 K", "program": "dft", "known_error": "In our tests against measurements, in r²SCAN, electronic permittivities over 5, in transition metals' compounds, were typically 16% too high (12 crystals), and static ones under 20 in those compounds were 13% off (10, mostly measured at room temperature)."}, "notes": ["The indices and the reflectance, at normal incidence, hold well below the gap and above the vibrations, and the polarisability is by Clausius and Mossotti's relation. A single permittivity is a mean over directions, and the single index and the reflectance follow from the mean electronic permittivity. The principal indices are listed lowest first, and the birefringence is their spread.", "Tensors have x along a and y in the plane of a and b, and a Born tensor is that of the atom at its site's listed position, with a row for each direction of the field. An element's sites are numbered in the structure's order.", "The listed frequencies are harmonic, at Γ and transverse, with each degenerate set given once. Stability away from Γ wasn't calculated.", "The static permittivity is for a cell that keeps its shape, so it leaves out any part from a piezoelectric strain.", "The values leave out spin–orbit coupling.", "The remaining notes are on the crystal's structure and ground state.", "The gap in r²SCAN+rVV10 is typically 20 to 30% too narrow, by our tests."], "values": {"static_permittivity": 9.86, "electronic_permittivity": 7.21, "ionic_permittivity": 2.65, "refractive_index": 2.69, "principal_refractive_indices": [2.29, 2.863, 2.863], "birefringence": 0.573, "reflectance_below_the_gap": 0.209, "electronic_polarisability_Å3_per_formula_unit": 38.9, "static_permittivity_tensor": [[11.9, 0, 0], [0, 11.9, 0], [0, 0, 5.71]], "electronic_permittivity_tensor": [[8.2, 0, 0], [0, 8.2, 0], [0, 0, 5.24]], "born_charges_e": [{"site": "Hf", "mean": 3.97, "tensor": [[4.51, -0.03, 0], [0.03, 4.51, 0], [0, 0, 2.9]]}, {"site": "P1", "mean": 2.11, "tensor": [[2.91, 1.4, 0], [-1.4, 2.91, 0], [0, 0, 0.5]]}, {"site": "P2", "mean": 2.1, "tensor": [[2.98, -1.35, 0], [1.35, 2.98, 0], [0, 0, 0.33]]}, {"site": "Se1", "mean": -1.36, "tensor": [[-1.92, -0.74, 0.39], [-0.93, -1.59, 0.5], [0.13, 0.35, -0.57]]}, {"site": "Se2", "mean": -1.37, "tensor": [[-2.34, -0.61, -0.63], [-0.41, -1.09, -0.18], [-0.31, 0.07, -0.68]]}], "infrared_active_frequencies_cm-1": [63, 66, 79, 94, 119, 125, 141, 170, 173, 183, 220, 222, 309, 434, 439, 503], "permittivity_that_each_adds": [0.02, 0.02, 0.0, 0.49, 0.06, 0.04, 0.21, 0.02, 0.0, 1.16, 0.07, 0.0, 0.03, 0.45, 0.07, 0.0], "other_optical_frequencies_cm-1": [], "highest_polar_longitudinal_frequency_cm-1": 503}, "structure": {"cell": {"a": 6.446, "c": 20.14}, "sites": [["Hf", "3a", 0, 0, 0], ["P", "3a", 0, 0, 0.2774], ["P", "3a", 0, 0, 0.3871], ["Se", "9b", 0.0059, 0.3609, 0.7517], ["Se", "9b", 0.0091, 0.6427, 0.5801]], "relaxed_in": "r²SCAN+rVV10", "starting_structure": "a calculated one from the Open Quantum Materials Database"}, "ground_state": {"method": "r²SCAN+rVV10", "program": "dft", "energy_above_hull_meV_per_atom": 0, "magnetic_order": "none"}, "notes_on_the_results": {"notes": ["Of the 2.65 that the ions add to the mean permittivity, 1.16 comes from the vibration at 183 cm⁻¹ (kinetic energy 72% Se and 27% Hf), 0.49 from that at 94 cm⁻¹ (75% Se and 25% Hf) and 0.45 from that at 434 cm⁻¹ (81% P and 19% Se). The polar vibrations' mean frequency, weighted by what each adds and taken over inverse squares, is 152 cm⁻¹. That leaves out those under 94 cm⁻¹, which together add only 0.04.", "The lowest optical vibration's kinetic energy is 82% Se and 17% Hf, and the highest one's 97% P."]}, "run_times": {"this_property": ["r²SCAN+rVV10 finite-difference Γ-point phonons with their ground state (9 atoms, 81 k-points): 74 s on 16 vCPUs (AMD EPYC).", "r²SCAN DFPT permittivity and Born charges with their ground state (9 atoms, 81 k-points, further k-points of its own for the field's response): 28 s on 16 vCPUs (AMD EPYC).", "Together these used 27 vCPU-minutes."]}}